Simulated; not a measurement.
{"formula": "BaAcGaS4", "space_group": "P2_1/m", "property": "electric field gradients and quadrupole couplings", "method": {"name": "r²SCAN+rVV10", "program": "dft", "known_error": "In our tests on 74 crystals, 83 quadrupole couplings of various elements lay typically 10% from the measured ones, and within 25% four times in five, though small ones can be far off."}, "notes": ["The gradients are for atoms at rest. Vzz is the tensor's principal value of largest size. A coupling is the size of eQVzz/h, for the isotope's tabulated quadrupole moment Q (Stone, IAEA, INDC(NDS)-0833, 2021). A site's number counts its element's sites in the structure's order.", "We haven't compared a gradient at Ac with measurement, so the known error doesn't cover it.", "The values leave out spin–orbit coupling.", "The remaining notes are on the crystal's structure and ground state.", "The gap in r²SCAN+rVV10 is typically 20 to 30% too narrow, by our tests."], "caution": "Some of these results are doubtful; see the notes after them.", "structure": {"cell": {"a": 6.741, "b": 6.71, "c": 8.627, "beta": 108.16}, "sites": [["Ba", "2e", 0.23, 0.25, 0.4314], ["Ga", "2e", 0.7188, 0.25, 0.8036], ["Ac", "2e", 0.2718, 0.25, 0.9457], ["S", "2e", 0.9042, 0.25, 0.0743], ["S", "2e", 0.9152, 0.25, 0.6347], ["S", "4f", 0.4937, 0.5081, 0.755]], "relaxed_in": "r²SCAN+rVV10", "starting_structure": "a calculated one from the Alexandria database"}, "values": {"sites": {"Ba": {"Vzz_1e21_V_per_m2": -4.53, "asymmetry": 0.67, "isotope": "137Ba", "quadrupole_coupling_size_MHz": 25.9, "highest_NQR_line_MHz": 13.9}, "Ga": {"Vzz_1e21_V_per_m2": -1.56, "asymmetry": 0.86, "Vzz_axis": "at 33° to its shortest bond (to S)", "isotope": "69Ga", "quadrupole_coupling_size_MHz": 6.44, "highest_NQR_line_MHz": 3.6}, "Ac": {"Vzz_1e21_V_per_m2": -21.2, "asymmetry": 0.75}, "S1": {"Vzz_1e21_V_per_m2": 7.66, "asymmetry": 0.21, "isotope": "33S", "quadrupole_coupling_size_MHz": 12.9, "highest_NQR_line_MHz": 6.47}, "S2": {"Vzz_1e21_V_per_m2": 8.98, "asymmetry": 0.2, "isotope": "33S", "quadrupole_coupling_size_MHz": 15.1, "highest_NQR_line_MHz": 7.59}, "S3": {"Vzz_1e21_V_per_m2": 6.49, "asymmetry": 0.21, "isotope": "33S", "quadrupole_coupling_size_MHz": 10.9, "highest_NQR_line_MHz": 5.48}}}, "ground_state": {"method": "r²SCAN+rVV10", "program": "dft", "energy_above_hull_meV_per_atom": 0, "magnetic_order": "none"}, "notes_on_the_results": {"notes": ["By Löwdin's projections, Ga's p orbital along the axis of Vzz holds 0.62 electrons, and the two across it 0.60 each on average. These counts move charge from anions to cations, so they compare only between sites with like neighbours, and to about 0.03 electron. In our tests an imbalance of under 0.2 electron followed the gradient poorly.", "Where the asymmetry is near 1, Vzz's sign and axis say little."]}, "run_times": {"this_property": ["r²SCAN+rVV10 single point with electric field gradients (14 atoms, 96 k-points): 18 s on 16 vCPUs (Intel Xeon).", "r²SCAN+rVV10 single point (14 atoms, 96 k-points): 19 s on 16 vCPUs (Intel Xeon).", "Together these used 9.9 vCPU-minutes."]}}